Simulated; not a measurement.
{"what": "the O 1s and W 4f XPS lines at a defect", "defect": "a vacancy of W", "place": "in the electrode's outer plane at interface 1", "stack": "amorphous SiO₂ between W(110) electrodes with 1.8 more O per nm²", "model": "The clean cell has 210 atoms and an area of 114 Å², with sides of 10.4 and 11.0 Å. It repeats the electrode and the oxide with no vacuum, so it's a shorted capacitor with two interfaces, whose outer planes of metal are 19.6 Å apart. The electrode is 5 atomic planes of bcc W(110). It has r²SCAN's lattice. The oxide has 2 O atoms beyond its formula for each interface. The learned potential PET-MAD melted the oxide and cooled it over 19 ps to its bulk's density, with springs that kept the electrode whole, the silica fully bonded and the layers from mixing. r²SCAN took the lowest of 2 such stacks, tried 28 local disturbances on it (none of the last round lowered it by over 0.06 eV), and relaxed its atoms and period. It is one model, and a real interface has many structures. A barrier comes from a straight line through the oxide's inner potentials, extended towards the metal, though in a glass they can bend. ", "method": "XPS binding energies by ΔSCF in VASP 6.6.1, with plane waves to 420 eV and PAW potentials, in the meta-GGA r²SCAN, the meta-GGA LAK and the GGA PBEsol, each self-consistent. A binding energy is the total energy with one core electron taken from one atom, less the ground state's, with the atoms held. The valence electrons relax about the hole. The hole is spherical and has no spin, and the other core electrons are frozen, so there are no multiplets, spin–orbit splittings, satellites or widths. The structures were relaxed beforehand in our DFT code's r²SCAN. The runs have the one k-point (¼, ¼, 0), 0.2 eV of Gaussian smearing and no spin. The electron goes to the Fermi level, so the cell stays neutral. The hole's periodic images are removed by this study's own model of a Gaussian charge between grounded plates, with the oxide's calculated optical permittivity. The metal's electrons screen the hole, partly on its own atom, whose gain is counted in the bands within about 1 eV of the Fermi level. Holes are made only in the metal and within about 5.5 Å of it, since in so small a cell a further one and its images can pull the oxide's conduction band down to the Fermi level. The defect has the lowest form that a search found near its site, from starts that were built by rule or proposed by learned potentials. It's named as it was built, and its bonds show what it became. Only a few of the added and near atoms have a hole. Most near ones were picked for a bond to an added atom or for the largest change of their potential in our DFT code, so they aren't typical. The Fermi level sets its charge. Its own images are removed by that model too, with the static permittivity and a charge that is fitted to the far atoms' levels. The PAW files are O, Si_GW and W_sv_GW. Where mixing didn't settle, a run went on by direct minimisation, and any error from FEXCP is that first try's.", "known_errors": "Against measurements, this study's HSE06 values (r²SCAN's at metals) were off on average by 0.32 eV (28.4%) in 55 shifts of atoms at interfaces or defects (with the right sign in 50 of the 51 of 0.3 eV or more), 0.33 eV (12.1%) in 16 shifts between layers (with the right sign in 16 of the 16 of 0.3 eV or more) and 0.42 eV (42% of a typical shift of 1 eV) in 38 lines counted from another element's or from a metal's Fermi level. Our marks are 25% with nine right signs in ten for each of the first two groups, and 0.5 eV for the third. By those, the first misses. Without GeO₂'s values, whose miss led us to change Ge's PAW file, the first group was 0.29 eV (26.6%) off, and the first misses. 49 more measured values have no calculated one. A measured peak's assignment to a bonding is itself often inferred, and some were measured on another shell, as Ga's and Ge's 3d. Of the shifts in the first two groups, O's 12 were 0.50 eV (32.1%) off; W's 3 were 0.08 eV (22%) off, too small. As a test of the frozen core, HSE06's shifts between gas molecules were set against all-electron ΔSCF in PySCF: O 1s was, on average over 15 shifts, 0.02 eV (1%) off; W 4f was, in one shift, 0.20 eV (5%) too large. The oxide's binding energies include this model's interface dipole, and are probably too high: against 18 measurements, such stacks' barriers for electrons in our DFT code's HSE06 were 0.8 eV off on average (25%) with oxidised interfaces and 1.3 eV (42%) with stoichiometric ones, mostly too low. In r²SCAN, in two stacks on Ru, a 4 × 4 mesh of k-points lowered the metal's line by 0.12 to 0.13 eV, which can be most of a metal atom's shift, and six of the oxide's by up to 0.06 eV (6% of a shift of 1 eV). In four stacks, twice the area moved eight of the oxide's lines by −0.07 to +0.12 eV. It raised most those whose hole draws part of an electron into the oxide, as happens where the barrier is low. ", "conventions": "A shift is positive where the binding energy is higher, and counts from a layer's mean line in the clean stack: O 1s from that of the amorphous SiO₂ and W 4f from that of the electrode. A mean line is that of the layer's regular inner atoms, with their mean initial state and the mean screening of up to three of them. In the oxide they are those 3 to 5.5 Å from the metal, which screens them more than it would a thick film, and so unevenly that this zero is uncertain by a few tenths of an eV. A shift's initial-state part is that of the core's Kohn–Sham level in the ground state, and its final-state part is the rest, which comes from how the hole is screened. Each binding energy is calculated as a difference from the same line in a gas, and put on an absolute scale by the measured O 1s at 539.9 eV in H₂O (as given in Huang, J. Chem. Theory Comput., 20, 7990, 2024) and W 4f₇/₂ at 37.92 eV in W(CO)₆ (as given in Chen, Lawrence Berkeley Laboratory preprint LBL-11443, 1980). A shift uses no measured value. Bader charges are our DFT code's, in r²SCAN, without the hole. Atoms keep their numbers in the clean stack. A depth counts from the plane that divides two layers, which an interface's own atoms can lie on either side of. Added atoms follow the last. A change is an atom's binding energy with the defect, less its own in the clean stack. Places in Å count from the defect's centre, with z across the layers.", "mean_lines_of_the_clean_stack": [{"line": "W 4f", "layer": "electrode", "inner_atoms": 16, "of_which_a_hole_counts_in_the_mean": 1, "shift_eV": "the zero", "W 4f₇/₂ binding energy from the Fermi level, eV": {"r²SCAN": 31.11, "LAK": 31.18, "PBEsol": 31.15}, "standard_deviation_of_their_initial_state_shifts_in_PBEsol_eV": 0.02}, {"line": "O 1s", "layer": "amorphous SiO₂", "inner_atoms": 26, "of_which_a_hole_counts_in_the_mean": 3, "shift_eV": "the zero", "O 1s binding energy from the Fermi level, eV": {"r²SCAN": 532.63, "LAK": 532.67, "PBEsol": 532.64}, "standard_deviation_of_their_initial_state_shifts_in_PBEsol_eV": 0.15, "part of the line that is screening by the other layers, in the continuum model, eV": -0.63}], "the_same_atoms_in_the_clean_stack": [{"atom": "O95", "place": "1.6 Å into the amorphous SiO₂ from the electrode's outer plane at interface 1", "bonds_angstrom": {"Si197": 1.657, "W72": 2.139, "W79": 2.209, "W76": 2.483}, "bader_charge": -1.49, "O 1s shift, eV": {"r²SCAN": -0.77, "LAK": -0.85, "PBEsol": -0.62}, "parts_of_PBEsol's_shift_eV": {"initial_state": 1.01, "final_state": -1.63}, "O 1s binding energy from the Fermi level, eV": {"r²SCAN": 531.86, "LAK": 531.82, "PBEsol": 532.02}, "its_gain_of_electrons_with_the_hole_in_r²SCAN": -0.02}, {"atom": "W74", "place": "in the electrode's outer plane at interface 1", "bonds_angstrom": {"O120": 2.181, "W57": 2.672, "W75": 2.69, "W73": 2.714, "W62": 2.732, "W78": 2.74, "W70": 2.771, "W58": 3.119, "W61": 3.13, "W79": 3.183, "W69": 3.208}, "bader_charge": 0.28, "W 4f shift, eV": {"r²SCAN": -0.03, "LAK": -0.06, "PBEsol": -0.03}, "parts_of_PBEsol's_shift_eV": {"initial_state": 0.13, "final_state": -0.16}, "W 4f₇/₂ binding energy from the Fermi level, eV": {"r²SCAN": 31.07, "LAK": 31.12, "PBEsol": 31.12}}, {"atom": "O146", "place": "1.4 Å outside the electrode's outer plane at interface 1", "bonds_angstrom": {"Si107": 1.658, "W79": 2.135, "W78": 2.253, "W80": 2.309}, "bader_charge": -1.49, "O 1s shift, eV": {"r²SCAN": -0.56, "LAK": -0.65, "PBEsol": -0.41}, "parts_of_PBEsol's_shift_eV": {"initial_state": 1.17, "final_state": -1.58}, "O 1s binding energy from the Fermi level, eV": {"r²SCAN": 532.06, "LAK": 532.02, "PBEsol": 532.23}}], "with_the_defect": [{"place": "in the electrode's outer plane at interface 1", "atoms_with_a_hole": [{"atom": "O95", "which": "2.5 Å from the defect's centre", "place": "1.6 Å into the amorphous SiO₂ from the electrode's outer plane at interface 1", "bonds_angstrom": {"Si197": 1.638, "W72": 2.068, "W76": 2.202}, "bond_angles_degrees": [80, 128, 151], "bader_charge": -1.49, "O 1s shift, eV": {"r²SCAN": -1.18, "LAK": -1.25, "PBEsol": -1.04}, "parts_of_PBEsol's_shift_eV": {"initial_state": 0.45, "final_state": -1.49}, "O 1s binding energy from the Fermi level, eV": {"r²SCAN": 531.44, "LAK": 531.42, "PBEsol": 531.61}, "its_gain_of_electrons_with_the_hole_in_r²SCAN": -0.04, "change_eV": {"r²SCAN": -0.42, "LAK": -0.4, "PBEsol": -0.41}, "parts_of_PBEsol's_change_eV": {"initial_state": -0.56, "final_state": 0.15}}, {"atom": "W74", "which": "3.2 Å from the defect's centre", "place": "in the electrode's outer plane at interface 1", "bonds_angstrom": {"O120": 2.161, "W57": 2.634, "W75": 2.672, "W78": 2.686, "W62": 2.714, "W70": 2.782, "W58": 3.098, "W61": 3.121, "W69": 3.202}, "bader_charge": 0.13, "W 4f shift, eV": {"r²SCAN": -0.2, "LAK": -0.24, "PBEsol": -0.17}, "parts_of_PBEsol's_shift_eV": {"initial_state": -0.04, "final_state": -0.13}, "W 4f₇/₂ binding energy from the Fermi level, eV": {"r²SCAN": 30.91, "LAK": 30.94, "PBEsol": 30.98}, "change_eV": {"r²SCAN": -0.16, "LAK": -0.18, "PBEsol": -0.14}, "parts_of_PBEsol's_change_eV": {"initial_state": -0.17, "final_state": 0.03}}, {"atom": "O146", "which": "2.1 Å from the defect's centre", "place": "1.3 Å outside the electrode's outer plane at interface 1", "bonds_angstrom": {"Si107": 1.64, "W80": 2.048, "W78": 2.239}, "bond_angles_degrees": [94, 111, 148], "bader_charge": -1.49, "O 1s shift, eV": {"r²SCAN": -1.02, "LAK": -1.07, "PBEsol": -0.9}, "parts_of_PBEsol's_shift_eV": {"initial_state": 0.58, "final_state": -1.48}, "O 1s binding energy from the Fermi level, eV": {"r²SCAN": 531.61, "LAK": 531.61, "PBEsol": 531.75}, "change_eV": {"r²SCAN": -0.45, "LAK": -0.41, "PBEsol": -0.48}, "parts_of_PBEsol's_change_eV": {"initial_state": -0.59, "final_state": 0.11}}], "near_atoms_angstrom": {"O146": [0.99, -1.3, 1.26], "O95": [-1.92, -0.36, 1.55], "W59": [-1.15, -1.04, -2.17], "W78": [2.64, -0.63, -0.1], "W72": [-2.63, 0.68, -0.09], "W75": [-0.1, 2.71, -0.16], "W62": [1.24, 1.01, -2.23], "W80": [0.31, -2.74, -0.03], "W55": [-1.38, 1.67, -2.21], "W76": [-2.34, -2.02, 0.17], "W64": [1.49, -1.72, -2.2], "Si107": [1.29, -0.85, 2.81], "W74": [2.48, 2.05, -0.06], "O108": [0.03, -0.02, 3.34], "Si197": [-1.52, 0.21, 3.03], "O83": [2.59, 0.09, 2.84], "O92": [-1.76, 1.82, 3.15]}, "PBEsol's initial-state changes of the near atoms' lines, with no hole, eV": {"O146 1s": -0.59, "O95 1s": -0.56, "W59 4f": 0.0, "W78 4f": 0.06, "W72 4f": -0.09, "W75 4f": 0.04, "W62 4f": -0.02, "W80 4f": 0.22, "W55 4f": -0.12, "W76 4f": 0.12, "W64 4f": -0.12, "Si107 2p": -0.14, "W74 4f": -0.17, "O108 1s": -0.25, "Si197 2p": -0.21, "O83 1s": 0.02, "O92 1s": -0.14}}], "agreement_of_the_functionals_on_the_changes": {"margin": 0.1, "all methods": {"on_each_atom's_sign": {"agree": 3, "disagree": 0}, "on_each_pair's_order": {"agree": 2, "disagree": 0, "too_close_to_tell": 1}}, "LAK against r²SCAN": {"on_each_atom's_sign": {"agree": 3, "disagree": 0}, "on_each_pair's_order": {"agree": 2, "disagree": 0, "too_close_to_tell": 1}, "mean_difference": 0.0133, "mean_absolute_difference_as_percent_of_the_mean_size": 7.8, "mean_absolute_difference_in_changes_between_atoms_as_percent_of_their_mean_size": 20.7}, "PBEsol against r²SCAN": {"on_each_atom's_sign": {"agree": 3, "disagree": 0}, "on_each_pair's_order": {"agree": 2, "disagree": 0, "too_close_to_tell": 1}, "mean_difference": 0.0, "mean_absolute_difference_as_percent_of_the_mean_size": 5.8, "mean_absolute_difference_in_changes_between_atoms_as_percent_of_their_mean_size": 17.2}}, "median minutes for one hole on 32 CPUs, with each functional starting from the last one's orbitals": {"PBEsol": 12.1, "r²SCAN": 9.2, "LAK": 7.3}, "run_times": ["single points of the ground state in VASP, in PBEsol, then r²SCAN, then LAK, 2 runs (209 to 210 atoms): 1,524 to 1,596 s each on 32 vCPUs (AMD EPYC, Intel Xeon).", "single points with a core hole in VASP, in PBEsol, then r²SCAN, then LAK, 10 runs (209 to 210 atoms): 1,171 to 3,278 s each on 32 vCPUs (AMD EPYC, Intel Xeon)."]}